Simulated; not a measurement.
{"formula": "K4P3", "space_group": "Cmcm", "property": "Bader charges", "method": {"name": "r²SCAN+rVV10, with Bader's analysis of the density", "program": "our DFT code", "known_error": "In our tests on over 100 crystals, our DFT code's and VASP's mean charges of an element differed by 0.01 e in the median, and by about 0.3 e at most, in perchlorates, where our DFT code's match a calculation with all the electrons."}, "notes": ["Sites are numbered by element in the order of the structure's list, and are given only where an element's atoms differ by 0.05 e or more.", "A Bader charge is not an oxidation state: in a salt it's usually smaller, and in an alloy it also counts how the atoms share the space.", "Our own script averages the atoms' charges, and gives any maximum of the density on a bond between two like atoms of a non-metal or metalloid to those atoms.", "Electrons between the atoms, as in an electride, count as an atom's unless the density has a maximum there."], "structure": {"cell": {"a": 4.96, "b": 11.22, "c": 14.744}, "sites": [["K", "4a", 0, 0, 0], ["K", "4c", 0, 0.0191, 0.25], ["K", "8f", 0, 0.3077, 0.1102], ["P", "4c", 0, 0.7151, 0.25], ["P", "8f", 0, 0.385, 0.6234]], "relaxed_in": "r²SCAN+rVV10", "starting_structure": "a measured one from the Crystallography Open Database"}, "values": {"mean_charges_e": {"K": 0.74, "P": -0.99}, "charges_of_unlike_sites_e": {"P1": -0.6, "P2": -1.18}, "mean_basin_volumes_Å3": {"K": 23.1, "P": 37.6}}, "ground_state": {"method": "r²SCAN+rVV10", "program": "our DFT code", "energy_above_hull_meV_per_atom": 6, "magnetic_order": "none"}, "run_times": {"this_property": ["Our DFT code, r²SCAN+rVV10 single point with Bader charges (14 atoms, 240 k-points): 14 s on 16 vCPUs (AMD EPYC)."]}}